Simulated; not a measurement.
{"guest": "H", "face": "Mo(110)", "about": "H on the face and between the atoms under it. That bears on whether it gathers at the face of a growing film of Mo, or is buried in it. The face was cut from the crystal with a = 3.15 Å.", "coverage": "8 H atoms in the cell, or 14.3 on each nm². One goes under the face while the others stay on their sites.", "method": "Plane-wave PAW DFT in VASP 6.6.1, with its usual datasets at 450 eV. rev-vdW-DF2 made the structures, from the proposals of the learned potential PET-MAD. RPBE, BEEF-vdW and r²SCAN+rVV10 are single points on those, with all lengths scaled to each one's own lattice. The face is an ideal one, in a small cell with no other defect, and energies are electronic unless they say otherwise. The slab is Mo48, 11.1 Å thick with its lowest 16 atoms held, in a cell of 0.56 nm² by 24.6 Å. Its k-mesh is 3×3 for structures and 5×5 for energies, which are extrapolated from a Gaussian smearing of 0.2 eV, and have a dipole correction. The slab's runs have no spin, and each state was tested for a magnet from one start in rev-vdW-DF2. Against rev-vdW-DF2's, lengths are +0.9% in RPBE, +0.6% in BEEF-vdW, +0.0% in r²SCAN+rVV10. A depth is measured from the surface that a ball of radius 4 Å traces as it rolls over the film's nuclei. An atom is on the face where that is negative, shallow down to 2.15 Å, and deep from there to 4.3 Å.", "search": "PET-MAD relaxed 64 layers on the lone atom's sites, and DFT 3 of them. The layer is the lowest whose atoms all stay apart and on the face. The atom that goes under is PET-MAD's most weakly bound, among those whose removal moves no other by over 0.9 Å, if there are any. PET-MAD relaxed 480 starts of that atom, on the face and under it, and found 71 minima that leave the other atoms on their sites. DFT relaxed the lowest few of each zone, and also started in up to three shallow holes where PET-MAD has no minimum. A zone's state is the lowest that ended there. Any structure in which whole planes of the film had slid was set aside, even if lower, since these values are for the unfaulted film. PET-MAD then tried 96 bands between near minima, and 48 pushes of the atom. A top is the highest saddle that DFT converged on the lowest route that was found between two states, and was followed down on both sides. A route may begin at any site on the face whose depth is less than −0.8 Å, since moves along the face are taken to be easier. A lower state or route may exist, and a hop this near the face needn't have the bulk's barrier.", "known_errors": ["Our check against measurements, mostly quoted ones, had only lone atoms in pure metals, with no halogen and only two on a lattice site. It added the interstitials' zero-point energies. For the deepest H's energy against the enthalpy of solution in the bulk, in 14 cases (H), rev-vdW-DF2 was off by a mean 0.11 eV (24% of their mean size), and by 21% in the changes between them, which met our mark. The first figure is 42% in RPBE, 52% in BEEF-vdW and 23% in r²SCAN+rVV10. For the face's state against the deepest, beside the enthalpy of segregation, in 15 cases (C, S, Si and H), rev-vdW-DF2 was off by a mean 0.29 eV (23% of their mean size), and by 56% in the changes between them, which missed our mark. The first figure is 25% in RPBE, 25% in BEEF-vdW and 30% in r²SCAN+rVV10. Those on a lattice site were off by 0.70 eV (50%) and 0.75 eV (79%), against measurements that we had marked beforehand as weak.", "For the barriers against measured ones, most of which are of diffusion in the bulk and were set beside the inner hop's, in 15 cases (C, H, N and O), rev-vdW-DF2 was off by a mean 0.24 eV (18% of their mean size), and by 34% in the changes between them, which missed our mark. The first figure is 17% in RPBE, 19% in BEEF-vdW and 19% in r²SCAN+rVV10.", "In random samples, the differences between a case's states and tops moved by a mean 0.01 eV (1% of their mean size) and at most 0.10 eV, in 174 cases, with two more k-points each way in rev-vdW-DF2. Lone atoms' formation energies then moved by a mean 0.01 eV (1% of their mean size) and at most 0.14 eV, in 171 cases. The Bader charges' grid wasn't tested.", "Our DFT code, a second code with its own datasets, differed on the energies between states and tops by a mean 0.02 eV (1% of their mean size) and at most 0.14 eV, in 122 cases, and in r²SCAN+rVV10 by a mean 0.02 eV (1% of their mean size) and at most 0.15 eV, in 122 cases. It didn't repeat the formation energies.", "On lattice sites, a larger slab moved those differences in rev-vdW-DF2 by a mean 0.11 eV (13% of their mean size) and at most 0.53 eV, in 18 cases, and the formation energies by a mean 0.09 eV (5% of their mean size) and at most 0.59 eV, in 20 cases.", "Between the atoms, a larger slab moved those differences in rev-vdW-DF2 by a mean 0.08 eV (4% of their mean size) and at most 0.37 eV, in 9 cases, and the formation energies by a mean 0.05 eV (4% of their mean size) and at most 0.20 eV, in 9 cases.", "With three times the starts, on the same potential, 1 of 119 states and 1 of 15 tops were new or over 0.05 eV lower."], "states": {"on the face": {"mean_formation_energy_eV": {"from": "½ H2, in the gas", "rev-vdW-DF2": -0.7, "RPBE": -0.57, "BEEF-vdW": -0.55, "r²SCAN+rVV10": -0.8, "range": "0.25 eV, 38% of their mean size", "signs": "agree"}, "in_rev-vdW-DF2": {"depth_Å": -1.43, "height_over_the_clean_face's_outermost_atoms_Å": 1.15, "nearest_neighbours_Å": {"Mo": [1.91, 2.03, 2.03]}, "nearest_other_guest_Å": 2.73, "bader_charge_e": -0.42, "largest_move_of_a_film_atom_Å": 0.08, "strain_energy_of_the_film_without_its_guests_on_the_structures_mesh_eV": 0.13, "wavenumbers_cm-1": "797 823 1240", "it_and_its_neighbours_Å": "H 0.00 0.00 1.15; Mo 0.91 1.28 0.06; Mo 0.91 -1.45 0.06; Mo -1.67 0.37 0.06; H 2.57 0.91 1.15; H -2.57 -0.91 1.15; H 0.00 2.73 1.15; H 0.00 -2.73 1.15; H 2.57 -1.82 1.15; H -2.57 1.82 1.15; H 2.57 3.63 1.15"}}, "shallow": {"energy_over_that_on_the_face_eV": {"rev-vdW-DF2": 1.05, "RPBE": 1.05, "BEEF-vdW": 1.07, "r²SCAN+rVV10": 1.11, "range": "0.06 eV, 6% of their mean size", "signs": "agree"}, "in_rev-vdW-DF2": {"depth_Å": 0.14, "height_over_the_clean_face's_outermost_atoms_Å": -0.42, "nearest_neighbours_Å": {"Mo": [1.84, 1.86, 1.86, 1.86], "H": [2.07]}, "nearest_other_guest_Å": 2.07, "bader_charge_e": -0.47, "largest_move_of_a_film_atom_Å": 0.16, "strain_energy_of_the_film_without_its_guests_on_the_structures_mesh_eV": 0.47, "wavenumbers_cm-1": "1123 1411 1495", "it_and_its_neighbours_Å": "H 0.00 0.00 -0.42; Mo -1.05 -1.42 0.09; Mo 1.70 -0.50 0.12; Mo -1.00 1.46 0.13; Mo 0.35 0.51 -2.18; H 0.75 1.06 1.18; H -1.93 -2.72 1.14; H -1.83 2.86 1.24; H 3.29 -0.81 1.24; H 3.27 1.90 1.15; H 0.68 -1.73 1.17; H -1.86 0.11 1.21"}}, "deep": {"energy_over_that_on_the_face_eV": {"rev-vdW-DF2": 1.23, "RPBE": 1.2, "BEEF-vdW": 1.23, "r²SCAN+rVV10": 1.27, "range": "0.07 eV, 6% of their mean size", "signs": "agree"}, "in_rev-vdW-DF2": {"depth_Å": 3.54, "height_over_the_clean_face's_outermost_atoms_Å": -3.77, "nearest_neighbours_Å": {"Mo": [1.84, 1.84, 1.84, 1.84]}, "nearest_other_guest_Å": 4.97, "bader_charge_e": -0.48, "largest_move_of_a_film_atom_Å": 0.13, "strain_energy_of_the_film_without_its_guests_on_the_structures_mesh_eV": 0.35, "wavenumbers_cm-1": "1034 1483 1507", "it_and_its_neighbours_Å": "H 0.00 0.00 -3.77; Mo 1.00 -1.42 -4.38; Mo -1.67 0.47 -4.37; Mo 1.00 1.42 -4.38; Mo -0.33 -0.48 -2.02; H -2.57 1.87 1.19; H 0.04 0.07 1.20; H -2.56 -3.63 1.17; H 2.64 -1.77 1.18; H -2.54 -0.88 1.19; H 0.01 2.77 1.17; H 0.04 -2.66 1.22"}}}, "barriers": {"rates": "By transition-state theory for one atom, at kT/h over the highest in free energy of the top and the two states, with no tunnelling or count of equivalent paths. Only that atom vibrates, harmonically and as in rev-vdW-DF2, with modes under 50 cm⁻¹ raised to that. At a top it has the two modes across its own motion.", "°C": [200, 300, 400], "from the face to the shallow state": {"route": "PET-MAD's route has 2 saddles, of which DFT tried the highest 2. DFT tried the tops of 3 routes.", "inward": {"barrier_eV": {"rev-vdW-DF2": 1.16, "RPBE": 1.14, "BEEF-vdW": 1.17, "r²SCAN+rVV10": 1.25, "range": "0.11 eV, 9% of their mean size"}, "rev-vdW-DF2_zero_point_change_to_the_top_eV": 0.0, "rev-vdW-DF2_prefactor_at_300_°C_per_s": "9.4e+12", "log10_rate_constant_per_s": {"rev-vdW-DF2": [0.6, 2.8, 4.4], "RPBE": [0.8, 2.9, 4.4], "BEEF-vdW": [0.5, 2.7, 4.2], "r²SCAN+rVV10": [-0.4, 1.9, 3.6], "range": [1.2, 1.0, 0.8]}}, "outward": {"barrier_eV": {"rev-vdW-DF2": 0.1, "RPBE": 0.09, "BEEF-vdW": 0.1, "r²SCAN+rVV10": 0.14, "range": "0.05 eV, 47% of their mean size"}, "rev-vdW-DF2_zero_point_change_to_the_top_eV": -0.07, "rev-vdW-DF2_prefactor_at_300_°C_per_s": "1.2e+13", "log10_rate_constant_per_s": {"rev-vdW-DF2": [12.7, 12.8, 12.9], "RPBE": [12.8, 12.9, 13.0], "BEEF-vdW": [12.7, 12.8, 12.9], "r²SCAN+rVV10": [12.3, 12.5, 12.6], "range": [0.5, 0.4, 0.4]}}, "top_in_rev-vdW-DF2": {"depth_Å": -0.1, "height_over_the_clean_face's_outermost_atoms_Å": -0.21, "nearest_neighbours_Å": {"Mo": [1.81, 1.82, 1.89, 1.97]}, "nearest_other_guest_Å": 2.4, "bader_charge_e": -0.49, "largest_move_of_a_film_atom_Å": 0.21, "strain_energy_of_the_film_without_its_guests_on_the_structures_mesh_eV": 0.49, "wavenumbers_cm-1": "1022 1834", "it_and_its_neighbours_Å": "H 0.00 0.00 -0.21; Mo -1.16 1.35 0.14; Mo 1.65 -0.70 0.07; Mo -1.11 -1.50 0.08; Mo 0.22 0.35 -2.14; H -2.01 -2.79 1.14; H -2.10 2.74 1.17; H 3.24 -0.97 1.25; H 0.05 2.21 1.31; H 3.10 1.75 1.14; H 0.60 -1.87 1.18; H -1.98 -0.03 1.22"}, "minima_on_its_two_sides_in_rev-vdW-DF2": {"outer": {"is": "with a further guest on another site", "depth_Å": -0.17, "eV_against_the_top_on_the_structures_mesh": -0.04}, "inner": {"is": "shallow", "depth_Å": 0.14, "eV_against_the_top_on_the_structures_mesh": -0.1}}}, "from the shallow state to the deep state": {"route": "PET-MAD's route has 6 saddles, of which DFT tried the highest 4. DFT tried the tops of 3 routes.", "inward": {"barrier_eV": {"rev-vdW-DF2": 0.44, "RPBE": 0.42, "BEEF-vdW": 0.44, "r²SCAN+rVV10": 0.46, "range": "0.04 eV, 9% of their mean size"}, "rev-vdW-DF2_zero_point_change_to_the_top_eV": -0.04, "rev-vdW-DF2_prefactor_at_300_°C_per_s": "1.1e+13", "log10_rate_constant_per_s": {"rev-vdW-DF2": [8.7, 9.5, 10.1], "RPBE": [8.9, 9.7, 10.2], "BEEF-vdW": [8.8, 9.6, 10.1], "r²SCAN+rVV10": [8.5, 9.3, 9.9], "range": [0.4, 0.4, 0.3]}}, "outward": {"barrier_eV": {"rev-vdW-DF2": 0.27, "RPBE": 0.28, "BEEF-vdW": 0.28, "r²SCAN+rVV10": 0.31, "range": "0.04 eV, 14% of their mean size"}, "rev-vdW-DF2_zero_point_change_to_the_top_eV": -0.04, "rev-vdW-DF2_prefactor_at_300_°C_per_s": "1.1e+13", "log10_rate_constant_per_s": {"rev-vdW-DF2": [10.5, 11.0, 11.4], "RPBE": [10.4, 11.0, 11.3], "BEEF-vdW": [10.5, 11.0, 11.3], "r²SCAN+rVV10": [10.1, 10.7, 11.1], "range": [0.4, 0.3, 0.3]}}, "top_in_rev-vdW-DF2": {"depth_Å": 1.93, "height_over_the_clean_face's_outermost_atoms_Å": -2.09, "nearest_neighbours_Å": {"Mo": [1.77, 1.77, 1.81]}, "nearest_other_guest_Å": 3.61, "bader_charge_e": -0.46, "largest_move_of_a_film_atom_Å": 0.13, "strain_energy_of_the_film_without_its_guests_on_the_structures_mesh_eV": 0.48, "wavenumbers_cm-1": "1363 2020", "it_and_its_neighbours_Å": "H 0.00 0.00 -2.09; Mo -1.68 0.55 -2.12; Mo 1.10 -1.39 -2.11; Mo 1.04 1.48 -2.12; H -1.20 -1.68 1.20; H 1.36 -3.52 1.16; H -3.79 0.07 1.17; H 1.38 1.93 1.17; H -1.21 -4.43 1.17; H 1.34 -0.79 1.16; H -1.17 1.03 1.19"}, "minima_on_its_two_sides_in_rev-vdW-DF2": {"outer": {"is": "shallow", "depth_Å": 1.34, "eV_against_the_top_on_the_structures_mesh": -0.21}, "inner": {"is": "deep", "depth_Å": 2.56, "eV_against_the_top_on_the_structures_mesh": -0.24}}}}, "doubts": ["Some of these results are doubtful; see the notes after them."], "notes_on_the_results": {"doubts": ["The top before the shallow state is mainly a motion of other atoms than the one that goes in, so its prefactors are rough."]}, "run_times": ["rev-vdW-DF2 single points on a crystal at several volumes in VASP (1 atoms): 353 s on 16 vCPUs (AMD EPYC).", "RPBE single points on a crystal at several volumes in VASP (1 atoms): 25 s on 16 vCPUs (AMD EPYC).", "BEEF-vdW single points on a crystal at several volumes in VASP (1 atoms): 420 s on 16 vCPUs (AMD EPYC).", "r²SCAN+rVV10 single points on a crystal at several volumes in VASP (1 atoms): 94 s on 16 vCPUs (AMD EPYC).", "a search with the learned potential PET-MAD, 9 runs (48 to 56 atoms): 18 to 2,496 s each on 16 vCPUs (AMD EPYC, Intel Xeon).", "rev-vdW-DF2 relaxation of a slab in VASP, with the learned potential PET-MAD choosing the steps, 18 runs (48 to 56 atoms): 508 to 2,538 s each on 16 vCPUs (AMD EPYC, Intel Xeon).", "rev-vdW-DF2 single point on a slab in VASP, with Bader's charges by critic2, 8 runs (48 to 56 atoms): 699 to 1,146 s each on 16 vCPUs (AMD EPYC).", "RPBE, BEEF-vdW and r²SCAN+rVV10 single points on a slab in VASP, 6 runs (48 to 56 atoms): 2,536 to 4,478 s each on 16 vCPUs (AMD EPYC, Intel Xeon).", "rev-vdW-DF2 test for spin in VASP (48 atoms): 1,898 s on 16 vCPUs (AMD EPYC).", "rev-vdW-DF2 test for spin, force constants of a guest, and single point without it in VASP, 5 runs (56 atoms): 1,744 to 4,277 s each on 16 vCPUs (AMD EPYC, Intel Xeon).", "rev-vdW-DF2 search for a saddle in VASP, with the learned potential PET-MAD choosing the steps, 15 runs (56 atoms): 908 to 2,144 s each on 16 vCPUs (AMD EPYC, Intel Xeon).", "rev-vdW-DF2 relaxations from a saddle's two sides in VASP, with the learned potential PET-MAD choosing the steps, 2 runs (56 atoms): 1,561 to 3,266 s each on 16 vCPUs (AMD EPYC).", "rev-vdW-DF2 relaxation of a molecule, and its single points in four functionals, in VASP (2 atoms): 132 s on 16 vCPUs (AMD EPYC)."]}